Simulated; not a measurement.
{"material": "amorphous Hf₅₀Ti₃₃W₁₇ oxide", "nominal_atomic_percent": {"Hf": 15.77, "O": 68.45, "Ti": 10.41, "W": 5.36}, "how_its_cells_were_made": "The learned potential PET-MAD-S 1.6 cooled 6 melts of about 102 atoms (starting temperature 4000 to 4400 K) at 87 to 96 K/ps, with its pressure corrected to DFT's, to 45% of their starting temperature, and then to 300 K in a few ps. VASP, in r²SCAN+rVV10 without spin, then relaxed each glass's atoms and volume at 0 K. Springs kept the hot anions from pairing. So fast a quench leaves more disorder than a real glass has, and the composition may really crystallise or unmix.", "cell": "Number 3 of 6. One cell's values scatter about the glass's.", "atoms_in_the_cell": {"Hf": 16, "O": 69, "Ti": 11, "W": 5}, "structure": {"method": "A learned potential's quench, last relaxed in r²SCAN+rVV10 by our DFT code.", "cubic_cell_side_angstrom": 10.717, "positions_angstrom": {"Hf": [[2.33, 2.51, 9.0], [10.3, 0.29, 8.35], [1.32, 0.7, 3.18], [4.88, 7.66, 10.4], [10.14, 2.3, 5.58], [2.69, 8.67, 2.0], [10.41, 7.56, 9.11], [5.34, 0.01, 9.26], [10.3, 4.34, 8.39], [7.73, 8.53, 1.04], [9.88, 2.79, 0.69], [8.23, 0.75, 3.4], [2.33, 5.99, 8.14], [9.86, 5.32, 2.85], [10.35, 10.33, 0.73], [5.21, 7.84, 3.8]], "O": [[0.47, 1.37, 1.4], [0.14, 3.6, 3.91], [6.44, 1.69, 9.71], [8.14, 0.33, 8.09], [0.8, 8.66, 5.44], [4.72, 5.93, 3.96], [8.58, 2.19, 2.03], [3.3, 3.54, 10.41], [6.83, 7.33, 4.98], [0.68, 4.4, 1.63], [5.48, 0.35, 7.33], [4.58, 7.79, 1.77], [9.56, 4.2, 6.35], [7.31, 8.68, 7.16], [0.81, 10.09, 9.79], [9.42, 1.04, 10.16], [2.3, 6.89, 6.25], [2.19, 10.51, 4.82], [8.25, 2.55, 4.8], [4.2, 1.33, 5.03], [8.59, 3.51, 9.69], [4.65, 1.72, 1.02], [8.87, 4.75, 1.11], [3.53, 2.27, 7.32], [4.82, 6.98, 6.2], [0.56, 6.13, 4.05], [5.01, 3.25, 2.87], [8.94, 9.44, 4.22], [5.94, 6.82, 8.75], [7.54, 0.11, 5.47], [5.78, 4.03, 5.46], [6.26, 9.35, 10.59], [9.1, 7.16, 2.38], [2.86, 4.29, 4.85], [0.82, 5.7, 9.78], [8.59, 10.26, 1.73], [1.61, 7.04, 1.38], [7.48, 5.67, 6.89], [6.02, 4.27, 0.32], [0.88, 9.66, 2.2], [6.91, 8.47, 2.84], [3.15, 8.97, 0.07], [8.99, 5.99, 9.3], [8.33, 5.26, 4.14], [3.21, 4.75, 1.87], [6.12, 0.7, 3.41], [3.4, 6.25, 10.01], [3.45, 0.63, 9.48], [6.88, 6.77, 0.4], [1.7, 7.96, 8.68], [10.04, 0.27, 6.29], [3.09, 8.1, 3.9], [9.29, 7.54, 5.66], [7.2, 2.94, 7.32], [0.15, 6.22, 7.48], [4.42, 8.92, 8.78], [3.95, 5.03, 7.34], [9.87, 9.01, 7.86], [2.53, 2.34, 2.96], [10.21, 1.01, 3.92], [2.88, 9.98, 7.07], [0.52, 3.01, 9.81], [4.9, 9.39, 5.13], [1.57, 4.09, 7.85], [9.51, 8.52, 10.68], [1.4, 1.05, 7.83], [1.47, 2.06, 5.48], [3.35, 10.63, 2.52], [9.77, 2.3, 7.77]], "Ti": [[2.58, 8.71, 5.57], [7.84, 4.2, 5.56], [4.5, 1.34, 2.96], [5.72, 0.19, 5.56], [7.75, 5.27, 10.53], [2.6, 9.56, 9.12], [8.35, 7.7, 4.0], [0.36, 6.91, 5.68], [2.01, 5.57, 0.55], [1.83, 3.96, 3.28], [8.88, 9.55, 6.13]], "W": [[6.47, 7.11, 7.05], [2.72, 1.03, 6.27], [7.86, 2.03, 8.64], [4.59, 3.54, 1.12], [4.35, 5.06, 5.53]]}}, "density": {"method": "The volume that VASP's r²SCAN+rVV10 gave after the learned potential's quench.", "known_error": "It was 4% from the measured density (root mean square) in 45 oxide glasses and dense films.", "g_per_cm3": 7.29}, "thermal_conductivity": {"method": "Calculated by the harmonic theory of Allen and Feldman, in r²SCAN+rVV10 without spin, by our plane-wave PAW DFT code. That relaxed the cell's atoms again at its volume, to 0.003 eV/Å, and found its force constants by perturbation theory, at 500 eV and Γ. They were interpolated to 4×4×4 wavevectors, with the long-ranged forces of the Born charges. A mode's diffusivity sums its couplings to the others by the heat flux, and we gave that sum's delta function a Gaussian's standard deviation of 1.2 meV, which is four spacings of the lower half of the modes. The modes have Bose–Einstein statistics, and the structure is frozen at every temperature. Anharmonicity, the long free paths of sound waves, any electrons' heat and a film's interfaces are left out.", "known_error": "It usually reads low, and it failed its check on films. For about 55 bulk oxide glasses at room temperature, it gave a median 0.8 of the measured value, and 0.65 to 1.1 for eight in ten. About a quarter of those were measured as diffusivities, which we multiplied by our own heat capacities. For 19 oxide and nitride films the median was 0.8 too, but that range was 0.5 to 1.6, and it predicted the changes between one laboratory's films no better than assuming none. In–Zn and In–Ga–Zn oxides read 0.45 to 0.75, and no oxide of Hf or Zr could be checked. Other temperatures are nearly unchecked, and the cold values can be much lower still, as Si₃N₄'s was at 100 K.", "at_300_k_w_per_m_k": 0.765, "along_x_y_and_z_at_300_k_w_per_m_k": [0.743, 0.75, 0.803], "by_temperature_w_per_m_k": {"100 K": 0.346, "150 K": 0.494, "200 K": 0.612, "250 K": 0.7, "300 K": 0.765, "400 K": 0.849, "500 K": 0.898, "600 K": 0.927}}, "dielectric_response": {"method": "Perturbation theory in r²SCAN+rVV10 by our DFT code, on a shifted 2×2×2 mesh, with the ions' part from the harmonic modes at Γ. One soft mode can dominate that part in a cell.", "known_error": "These weren't themselves checked against measurements. In 356 oxide cells both constants were a median 2% above those of a method in VASP, whose static constant erred by about 25% against measured oxides. That one was 1.6 to 1.8 times too high for five of nine films with much La or Zr, and only 0.4 to 0.6 of the four highest measured constants, those of Nb₂O₅, SrTa₂O₆, LaLuO₃ and a bismuth borate.", "electronic_dielectric_constant": 4.77, "static_dielectric_constant": 23.0, "mean_born_charges_e": {"Hf": 5.34, "O": -2.48, "Ti": 5.07, "W": 5.96}}, "run_times": ["r²SCAN+rVV10 relaxation, perturbation theory with a field and Allen–Feldman sums in our DFT code (101 atoms): 722 s on 16 vCPUs (AMD EPYC)."]}